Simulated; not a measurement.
{"formula": "K2TlAgBr5", "space_group": "Cmc2_1", "property": "electric field gradients and quadrupole couplings", "method": {"name": "r²SCAN+rVV10", "program": "dft", "known_error": "In our tests on 74 crystals, none a known magnet or with a U, 83 quadrupole couplings lay typically 10% from the measured ones, but small ones can be far off, and in four salts with nearly degenerate d orbitals Fe's Mössbauer splittings were mostly 1.6 to 3 times too large."}, "notes": ["The gradients are for atoms at rest. Vzz is the tensor's principal value of largest size. A coupling is the size of eQVzz/h, for the isotope's tabulated quadrupole moment Q (Stone, IAEA, INDC(NDS)-0833, 2021). A site's number counts its element's sites in the structure's order.", "Spin–orbit coupling is left out, which can move the gradients at and beside Tl. In our tests it moved some heavy elements' by next to nothing, and Bi's in Bi₂Se₃ by over half.", "We haven't compared a gradient at Tl with measurement, so the known error doesn't cover it.", "The gradients are those of the magnetic state, whose order, uneven filling of the orbitals or slight distortion can give a site a gradient or an asymmetry that the structure's symmetry forbids. Where it makes a site's atoms differ, the largest is given. An NQR line leaves out the hyperfine field of that order, which would split it.", "The remaining notes are on the crystal's structure and ground state.", "r²SCAN+rVV10 can choose the wrong magnetic order, or give one to a crystal that really has none."], "caution": "Some of these results are doubtful; see the notes after them.", "values": {"sites": {"K1": {"Vzz_1e21_V_per_m2": -1.15, "asymmetry": 0.91, "isotope": "39K", "quadrupole_coupling_size_MHz": 1.68, "highest_NQR_line_MHz": 0.946}, "K2": {"Vzz_1e21_V_per_m2": 0.9, "asymmetry": 0.34, "isotope": "39K", "quadrupole_coupling_size_MHz": 1.31, "highest_NQR_line_MHz": 0.669}, "Tl": {"Vzz_1e21_V_per_m2": 3.95, "asymmetry": 0.85}, "Ag": {"Vzz_1e21_V_per_m2": 10.2, "asymmetry": 0.36}, "Br1": {"Vzz_1e21_V_per_m2": -12.2, "asymmetry": 0.27, "Vzz_axis": "along c", "isotope": "79Br", "quadrupole_coupling_size_MHz": 91.4, "highest_NQR_line_MHz": 46.2}, "Br2": {"Vzz_1e21_V_per_m2": -14.2, "asymmetry": 0.39, "Vzz_axis": "along b (towards a neighbouring K)", "isotope": "79Br", "quadrupole_coupling_size_MHz": 106, "highest_NQR_line_MHz": 54.3}, "Br3": {"Vzz_1e21_V_per_m2": -14.4, "asymmetry": 0.44, "Vzz_axis": "towards a neighbouring K", "isotope": "79Br", "quadrupole_coupling_size_MHz": 107, "highest_NQR_line_MHz": 55.4}, "Br4": {"Vzz_1e21_V_per_m2": 26.1, "asymmetry": 0.09, "Vzz_axis": "along its bonds to Ag and Tl", "isotope": "79Br", "quadrupole_coupling_size_MHz": 195, "highest_NQR_line_MHz": 97.7}, "Br5": {"Vzz_1e21_V_per_m2": 14.6, "asymmetry": 0.02, "Vzz_axis": "along c (towards a neighbouring Ag)", "isotope": "79Br", "quadrupole_coupling_size_MHz": 109, "highest_NQR_line_MHz": 54.6}}}, "structure": {"cell": {"a": 4.432, "b": 18.7, "c": 13.49}, "sites": [["K", "4a", 0, 0.1089, 0], ["K", "4a", 0, 0.1287, 0.3858], ["Tl", "4a", 0, 0.211, 0.6805], ["Ag", "4a", 0, 0.483, 0.2352], ["Br", "4a", 0, 0.0547, 0.642], ["Br", "4a", 0, 0.2827, 0.027], ["Br", "4a", 0, 0.3055, 0.3314], ["Br", "4a", 0, 0.3685, 0.6909], ["Br", "4a", 0, 0.495, 0.926]], "relaxed_in": "r²SCAN+rVV10", "starting_structure": "a calculated one from the Alexandria database"}, "ground_state": {"method": "r²SCAN+rVV10", "program": "dft", "energy_above_hull_meV_per_atom": 47, "magnetic_order": "antiferromagnetic"}, "notes_on_the_results": {"notes": ["By Löwdin's projections, Br3's p orbital along the axis of Vzz holds 1.92 electrons, and the two across it 1.76 each on average; Br4's p orbital along the axis of Vzz holds 1.68 electrons, and the two across it 1.93 each on average; Br5's p orbital along the axis of Vzz holds 1.82 electrons, and the two across it 1.93 each on average. These counts move charge from anions to cations, so they compare only between sites with like neighbours, and to about 0.03 electron. In our tests such counts followed large changes of a gradient, but not always those of about 10%.", "Where the asymmetry is near 1, Vzz's sign and axis say little.", "The remaining notes are on the crystal's structure and ground state.", "The ground state's band edges weren't searched for again with spin–orbit coupling, so its gap with that may be too wide.", "In r²SCAN+rVV10, a gap as narrow as this crystal's is often half the real one, or less."]}, "run_times": {"this_property": ["r²SCAN+rVV10 single point with electric field gradients (36 atoms, 96 k-points, spin-polarised): 13 min on 16 vCPUs (Intel Xeon).", "r²SCAN+rVV10 single point (36 atoms, 96 k-points, spin-polarised): 14 min on 16 vCPUs (Intel Xeon).", "Together these used 7.1 vCPU-hours."]}}